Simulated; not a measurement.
{"material": "ZnO with Cd on 25% of the cation sites, as a (0001) film at -3% biaxial strain", "series": ["ZnO with 12 X on cation sites, in a cell of 48 formula units, as a film at -3% strain: the element X changes", "ZnO with n Cd on cation sites, in a cell of 48 formula units, as a film at -3% strain: the number n changes", "ZnO with 12 Cd on cation sites, in a cell of 48 formula units, as a film: the strain changes"], "method": "Plane-wave PAW DFT in our DFT code, with static nuclei, in a neutral periodic cell of 48 formula units, Zn36Cd12O48. Structures were searched with the learned potential PET-MAD, which also proposed the steps, and relaxed on r²SCAN+rVV10's forces at the k-point (¼, ¼, ¼). Values in r²SCAN, PBEsol and LDA are each relaxed again in that functional, on its own lattice, and HSE06's are single points on the r²SCAN+rVV10 structures. Energies, gaps and charges are taken on four k-points that include Γ, after a search for lower electronic states, which also tries spin in the main method, and in the others if the gap is narrow. A gap is between the last filled and the first empty level there, a defect's included. The smooth cutoff is centred at 570 eV, or 510 eV in HSE06. The film is a bulk cell with no surfaces, whose plane is held at this strain from the same composition's stress-free wurtzite phase (positive is tensile). Its height is free. The cations are in one fixed quasi-random arrangement. Coordinations are Hoppe's effective ones, with their weighted bond lengths. The dopants' and vacancies' sites aren't searched again in the reversed state, so it can differ in energy. Uniform reversal is a climbing elastic band on which the columns of atoms along c are held in step. The atoms are otherwise free. A barrier is its top over the starting state. That top wasn't tested for a second unstable direction, so a lower way may lie beside it. The polarisation is half the charge that a reversal moves along c, by Berry phases. Those phases, and the images' and the reversed state's energies, are at (¼, ¼, ¼). The steepest slope is the field along c at which the band's own path would run downhill throughout. Nothing is relaxed in a field, so it only estimates the intrinsic coercive field. Real films switch by nuclei and moving walls, at lower fields. The free path holds no atoms, and its barrier depends on the cell's size. It was searched with PET-MAD, on which its way between the saddles rests. The other methods have only the saddle that is highest in the main one.", "known_errors": ["The checks against measurements give mean differences, for r²SCAN+rVV10 unless another method is named. Our marks were set beforehand. A value's is in brackets, and changes between compositions or stresses have to be within 50% of their size, with 80% going the right way.", "The polarisation, against the remanent one of AlScN, AlBN, AlYN, AlGdN, GaScN and ZnMgO films: 7% off on 15 values (mark 10%); the changes are 37% off; 6 of 6 go the right way. This met our marks.", "The steepest slope of a uniform reversal's energy against its polarisation, in stress-free cells, against alloy films' coercive fields: 4.0 times as large on 9 values (mark 50%). This missed our marks. In clamped AlScN it's 6 times. Films switch by nuclei and moving walls.", "That slope's relative changes, against those of coercive fields: the changes are 39% off; 12 of 14 go the right way. This met our marks.", "Barriers have no measured values. Other dopants weren't checked, nor the effects of vacancies.", "VASP's r²SCAN+rVV10 differs by 1% on 6 barriers (of 228 meV per formula unit on average).", "In undoped crystals, on 24 barriers (of 409 meV per formula unit on average), the differences from the RPA are 3% for r²SCAN+rVV10, 4% for r²SCAN, 8% for PBEsol, 4% for LDA and 2% for HSE06.", "The free path is searched twice, the second time harder, and the lower sound one is kept. ", "Our DFT code warns that the Berry phases' mesh is coarse, but 2×2×4 k-points changed 7 polarisations by 0.2% at most.", "Another quasi-random arrangement of the dopants changed 12 uniform barriers by 4% on average, and 19 meV per formula unit at most."], "starting_state": {"r²SCAN+rVV10": {"a_A": 3.22, "c_A": 5.486, "c_over_a": 1.704, "mean_u": 0.3651, "least_and_most_buckling_of_a_column_A": [0.57, 0.81], "volume_per_cation_site_A3": 24.63, "by_element": {"Zn": {"coordination": 4.0, "bond_A": 1.956, "bader_charge_e": 1.28}, "Cd": {"coordination": 4.0, "bond_A": 2.16, "bader_charge_e": 1.21}, "O": {"coordination": 3.8, "bond_A": 1.987, "bader_charge_e": -1.26}}, "mean_stress_in_the_plane_GPa": -5.4}, "gap_eV": {"r²SCAN+rVV10": 0.7, "HSE06": 1.94}}, "uniform_reversal": {"by the layered hexagonal structure": {"motion": "Each buckled layer flattens, and buckles the other way.", "barrier_meV_per_formula_unit": {"r²SCAN+rVV10": 351.0, "r²SCAN": 336.2, "PBEsol": 322.8, "LDA": 353.8, "HSE06": 355.8}, "polarisation_uC_per_cm2": {"r²SCAN+rVV10": 93.2, "r²SCAN": 92.2, "PBEsol": 93.3, "LDA": 96.4}, "steepest_slope_as_a_field_there_and_back_MV_per_cm": {"r²SCAN+rVV10": [44.6, 45.3], "r²SCAN": [43.1, 42.3], "PBEsol": [43.4, 41.0]}, "reversed_state's_energy_meV_per_formula_unit": {"r²SCAN+rVV10": 1.0, "r²SCAN": 1.0, "PBEsol": 0.8, "LDA": 0.8}, "no_field": "In LDA the band takes another way, or is too irregular for one.", "r²SCAN+rVV10": {"anions'_mean_travel_against_the_cations_A": 1.481, "effective_charge_of_an_anion_over_that_travel_e": -1.94, "images": {"charge_switched_uC_per_cm2": [0.0, 0.9, 3.5, 11.1, 28.8, 48.2, 65.9, 82.6, 95.9, 108.4, 123.5, 139.8, 157.7, 175.8, 183.5, 185.7, 186.5], "energy_meV_per_formula_unit": [0.0, 5.9, 27.9, 75.0, 174.9, 274.4, 327.4, 344.1, 349.1, 351.9, 339.5, 285.3, 184.7, 74.9, 27.7, 7.0, 1.0], "largest_force_left_eV_per_A": 0.06}}, "top": {"r²SCAN+rVV10": {"a_A": 3.22, "c_A": 5.593, "c_over_a": 1.737, "mean_u": 0.5252, "least_and_most_buckling_of_a_column_A": [-0.15, -0.11], "volume_per_cation_site_A3": 25.11, "by_element": {"Zn": {"coordination": 3.4, "bond_A": 1.885, "bader_charge_e": 1.27}, "Cd": {"coordination": 4.1, "bond_A": 2.155, "bader_charge_e": 1.22}, "O": {"coordination": 3.1, "bond_A": 1.921, "bader_charge_e": -1.26}}, "mean_stress_in_the_plane_GPa": -13.2}, "gap_eV": {"r²SCAN+rVV10": 0.8, "HSE06": 2.02}}}}, "lowest_free_path_found": {"search": "PET-MAD relaxed 10 paths, towards 1 reversed state. The one that was kept, by its r²SCAN+rVV10 top, began as the route by the layered hexagonal structure, taken by single columns. It has 21 high summits in PET-MAD, of which r²SCAN+rVV10 refined 1.", "barrier_meV_per_formula_unit": {"r²SCAN+rVV10": 72.0, "r²SCAN": 65.1, "PBEsol": 62.3, "LDA": 71.3, "HSE06": 59.7}, "r²SCAN+rVV10": {"barrier_eV_per_cell": 3.46, "barrier_over_the_lowest_uniform_one": 0.21, "columns_at_the_top": {"under a fifth of the way": 8, "on their way": 1, "over four fifths of the way": 15}}, "top": {"r²SCAN+rVV10": {"a_A": 3.22, "c_A": 5.605, "c_over_a": 1.741, "mean_u": 0.5485, "least_and_most_buckling_of_a_column_A": [-0.86, 0.87], "volume_per_cation_site_A3": 25.16, "by_element": {"Zn": {"coordination": 3.9, "bond_A": 1.949, "bader_charge_e": 1.29}, "Cd": {"coordination": 3.9, "bond_A": 2.157, "bader_charge_e": 1.21}, "O": {"coordination": 3.7, "bond_A": 1.98, "bader_charge_e": -1.27}}, "mean_stress_in_the_plane_GPa": -6.3}, "gap_eV": {"r²SCAN+rVV10": 0.67, "HSE06": 1.92}}}, "changes": {"from": "ZnO with Cd on 25% of the cation sites, as a (0001) film at 0% biaxial strain", "the barrier to uniform reversal by the layered hexagonal structure, in meV per formula unit": {"r²SCAN+rVV10": 133.7, "r²SCAN": 109.5, "PBEsol": 96.9, "LDA": 111.9, "HSE06": 71.1, "methods_agree_on_the_sign": "yes"}, "the barrier on the lowest free path found, in meV per formula unit": {"r²SCAN+rVV10": 11.9, "r²SCAN": 10.8, "PBEsol": 10.1, "LDA": 11.7, "HSE06": 8.9, "methods_agree_on_the_sign": "yes"}, "the polarisation that reverses by the layered hexagonal structure, in μC/cm²": {"r²SCAN+rVV10": 14.1, "r²SCAN": 13.6, "PBEsol": 13.7, "LDA": 14.4, "methods_agree_on_the_sign": "yes"}}, "r²SCAN+rVV10_structure_at_the_top_by_the_layered_hexagonal_structure": {"cell_A": [[9.66, 0.0, 0.0], [0.0, 11.154, 0.0], [0.0, 0.0, 11.187]], "fractional_positions": {"Zn": "0.9860 0.0055 0.9104; 0.1436 0.2300 0.9822; 0.0028 0.1680 0.2121; 0.2018 0.4125 0.2797; 0.9931 0.0028 0.4598; 0.1530 0.2469 0.4682; 0.9629 0.1743 0.6806; 0.1512 0.4238 0.6671; 0.0150 0.4809 0.9409; 0.0089 0.6733 0.2104; 0.1798 0.9412 0.1884; 0.0072 0.5111 0.4514; 0.1568 0.7672 0.4453; 0.9886 0.6759 0.6626; 0.1581 0.9266 0.7047; 0.3293 0.1728 0.2557; 0.5286 0.3987 0.2292; 0.5066 0.2579 0.4865; 0.3176 0.4936 0.9732; 0.4868 0.7238 0.9644; 0.4971 0.9312 0.2062; 0.5043 0.7571 0.4563; 0.5175 0.9031 0.6978; 0.8208 0.2535 0.9685; 0.6754 0.1519 0.1861; 0.6766 0.0028 0.4416; 0.8261 0.2477 0.4311; 0.6497 0.1629 0.7384; 0.8274 0.4189 0.6994; 0.6822 0.5010 0.9828; 0.8292 0.7298 0.9421; 0.8538 0.9078 0.1793; 0.6853 0.4955 0.4596; 0.8251 0.7540 0.4268; 0.6753 0.6547 0.7074; 0.8289 0.9159 0.6877", "Cd": "0.1429 0.7685 0.9579; 0.3621 0.0108 0.9586; 0.4734 0.2576 0.0032; 0.3477 0.9970 0.4777; 0.3002 0.1646 0.7294; 0.5128 0.4176 0.7539; 0.3220 0.6578 0.2246; 0.3682 0.5091 0.5001; 0.3121 0.6862 0.7189; 0.6830 0.9776 0.9548; 0.8765 0.4205 0.2058; 0.6493 0.6708 0.2098", "O": "0.0087 0.0103 0.1739; 0.1529 0.2505 0.2736; 0.9849 0.1661 0.4953; 0.1711 0.4175 0.4780; 0.9819 0.0094 0.7227; 0.1270 0.2623 0.7039; 0.9794 0.1734 0.9239; 0.1670 0.3963 0.9955; 0.0544 0.5205 0.2586; 0.1578 0.7756 0.1814; 0.9964 0.6797 0.4729; 0.1476 0.9208 0.5120; 0.9818 0.5068 0.6605; 0.1236 0.7628 0.7450; 0.9861 0.6401 0.9272; 0.1689 0.9484 0.9083; 0.3354 0.0002 0.2672; 0.5053 0.2358 0.2144; 0.3375 0.1889 0.4521; 0.5508 0.4094 0.5484; 0.3434 0.9859 0.6890; 0.4868 0.2284 0.7984; 0.2929 0.1567 0.0567; 0.4987 0.4401 0.9580; 0.3772 0.4840 0.2868; 0.4865 0.7781 0.2689; 0.3231 0.6891 0.4571; 0.5413 0.9132 0.5174; 0.3181 0.4961 0.7104; 0.5111 0.7315 0.6794; 0.3200 0.6569 0.0061; 0.4985 0.8809 0.9141; 0.6723 0.9814 0.1707; 0.8314 0.2344 0.2441; 0.6581 0.1653 0.4496; 0.8468 0.4161 0.4251; 0.6745 0.9979 0.7491; 0.7923 0.2583 0.6825; 0.6677 0.1637 0.0018; 0.8517 0.4125 0.0032; 0.6737 0.4874 0.1772; 0.8457 0.7491 0.2396; 0.6629 0.6566 0.4380; 0.8386 0.9238 0.4061; 0.7051 0.5141 0.7925; 0.8156 0.7566 0.6562; 0.6635 0.6739 0.0027; 0.8752 0.8869 0.9876"}}, "run_times": ["one route's r²SCAN+rVV10 relaxations and elastic bands in our DFT code, with starts and steps from PET-MAD (96 atoms): 1,496 s on 8 vCPUs (AMD EPYC 9755).", "a search for paths with PET-MAD, and its r²SCAN+rVV10 saddles in our DFT code, 2 runs (96 atoms): 1,959 to 4,562 s each on 16 vCPUs (Intel Xeon 6975P-C).", "r²SCAN+rVV10 single points in our DFT code, with a search for lower electronic states and Bader charges (96 atoms): 837 s on 8 vCPUs (AMD EPYC 9755).", "the phases, bands and saddle relaxed again in r²SCAN, in our DFT code, with steps from PET-MAD (96 atoms): 836 s on 8 vCPUs (AMD EPYC 9755).", "r²SCAN single points in our DFT code, with a search for lower electronic states (96 atoms): 120 s on 8 vCPUs (AMD EPYC 9755).", "the phases, bands and saddle relaxed again in PBEsol, in our DFT code, with steps from PET-MAD (96 atoms): 851 s on 8 vCPUs (AMD EPYC 9755).", "PBEsol single points in our DFT code, with a search for lower electronic states (96 atoms): 600 s on 8 vCPUs (AMD EPYC 9755).", "the phases, bands and saddle relaxed again in LDA, in our DFT code, with steps from PET-MAD (96 atoms): 1,180 s on 8 vCPUs (AMD EPYC 9755).", "LDA single points in our DFT code, with a search for lower electronic states (96 atoms): 640 s on 8 vCPUs (AMD EPYC 9755).", "HSE06 single points in our DFT code, with a search for lower electronic states (96 atoms): 101 s on one H100.", "r²SCAN+rVV10 single points in our DFT code, with a search for lower electronic states and Berry phases (96 atoms): 449 s on 8 vCPUs (AMD EPYC 9755).", "r²SCAN single points in our DFT code, with a search for lower electronic states and Berry phases (96 atoms): 286 s on 8 vCPUs (AMD EPYC 9755).", "PBEsol single points in our DFT code, with a search for lower electronic states and Berry phases (96 atoms): 222 s on 8 vCPUs (AMD EPYC 9755).", "LDA single points in our DFT code, with a search for lower electronic states and Berry phases (96 atoms): 211 s on 8 vCPUs (AMD EPYC 9755)."]}